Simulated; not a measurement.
{"formula": "Ca4As2O", "space_group": "I4/mmm", "property": "spin–orbit splittings at the band edges", "method": {"name": "r²SCAN with spin–orbit coupling", "program": "dft", "known_error": "In our tests on 11 semiconductors with no atom heavier than tellurium, r²SCAN's split-off energies were typically 5% under the measured ones (in Carrier and Wei, arXiv:cond-mat/0403409), while its gaps are usually too narrow, and its spin splittings have had only one test against measurement (Sakano et al., arXiv:1205.3005)."}, "notes": ["The bands, and so the gap, were made self-consistent with spin–orbit coupling, with no atom moved.", "The crystal has an inversion, which with time reversal keeps every level twofold, so no band's spins are split.", "Coordinates of k are in the reciprocal axes of the conventional cell.", "The remaining notes are on the crystal's structure and ground state.", "The gap in r²SCAN is typically 20 to 30% too narrow, by our tests."], "structure": {"cell": {"a": 4.535, "c": 15.385}, "sites": [["Ca", "4c", 0, 0.5, 0], ["Ca", "4e", 0, 0, 0.1713], ["As", "4e", 0, 0, 0.363], ["O", "2a", 0, 0, 0]], "relaxed_in": "r²SCAN", "starting_structure": "a calculated one from the Materials Project"}, "values": {"r²SCAN_gap_without_the_coupling_eV": 1.58, "r²SCAN_gap_with_the_coupling_eV": 1.51, "valence_top_at": "Γ", "conduction_bottom_at": "zone-boundary point k = (0, 0, 1)", "valence_split_off_energy_eV": 0.24, "valence_spin_splitting_meV": 0, "valence_spin_splitting_coefficient_α_eV_Å": 0, "conduction_spin_splitting_meV": 0, "conduction_spin_splitting_coefficient_α_eV_Å": 0}, "ground_state": {"method": "r²SCAN", "program": "dft", "energy_above_hull_meV_per_atom": 0, "magnetic_order": "none"}, "notes_on_the_results": {"notes": ["Without the coupling, the valence edge at Γ has three levels within 30 meV. With it, the second pair of levels there lies 23 meV lower than the first, and the third 250 meV lower. That fits one threefold level which the crystal field has split, with a split-off energy of 238 meV, though the levels' orbitals weren't examined.", "Without the coupling, the conduction edge isn't a threefold level that lies clear of the other bands, so it gets no split-off energy."]}, "run_times": {"this_property": ["r²SCAN+SOC single point with band energies (7 atoms, 75 k-points, with a search for the band edges): 27 s on 16 vCPUs (AMD EPYC)."]}}